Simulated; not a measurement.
{"formula": "SrYAgS3", "space_group": "Pnma", "property": "orbital make-up of the electronic states", "method": {"name": "r²SCAN, with Löwdin's projections of the states", "program": "our DFT code", "known_error": "In our tests on 61 crystals, our DFT code and VASP agreed within 0.05 eV on a centre and 1 point on a share nine times in ten, but another choice of orbitals often changes a share by 10 to 60% of itself, and typically moves a centre by 0.1 eV, or by 0.3 for an early metal's d and 0.7 for a metal's p."}, "notes": ["Our DFT code projects the states on free atoms' orbitals, made orthogonal by Löwdin's method, and our own script averages over energy, so counts and shares are approximate.", "A shell's centre is the mean energy of the middle 80% of its filled states, over all its element's atoms, and its marks are the means around their 10% and 90% points. Its count includes its share of the bonds, so a formally empty shell has one too.", "Energies are from the valence-band top, and states are counted down to −12 eV, or −17 for Y 4d and S 3p. A shell may have gaps between its marks, so its centre is a mean and needn't be a level. Weight in a distant band can pull a mark far out, and the centre too.", "The shares of the highest filled and the lowest empty state are means over any states that are degenerate with them. Those within 0.3 eV can differ, since a flatter band nearby can outweigh that state.", "The rest of the states lies in shells that aren't named, such as most elements' outer s, or in no orbital, as between the atoms. Most metals' empty p shells aren't projected on, so their neighbours' counts and shares take in part of that weight.", "The empty d shell of Sr is projected on for the shares, and not for the counts.", "The d shells of Sr and Y are wide enough to take in part of the neighbours' states, so their weight in the filled states can be too high.", "The remaining notes are on the crystal's structure and ground state.", "r²SCAN puts Cu's and Ag's filled d levels too high, so such a compound's gap is typically 0.6 to 1.1 eV too narrow, and can close."], "caution": "The crystal's structure or ground state is in some doubt; see the notes after the results.", "structure": {"cell": {"a": 13.391, "b": 4.031, "c": 10.454}, "sites": [["Ag", "4c", 0.0021, 0.25, 0.092], ["Sr", "4c", 0.2684, 0.25, 0.5406], ["Y", "4c", 0.4843, 0.25, 0.8312], ["S", "4c", 0.1162, 0.25, 0.8743], ["S", "4c", 0.1434, 0.25, 0.2517], ["S", "4c", 0.3967, 0.25, 0.0663]], "relaxed_in": "r²SCAN", "starting_structure": "a calculated one from the Open Quantum Materials Database"}, "values": {"filled_shells": {"Ag 4d": {"electrons_per_atom": 9.8, "centre_eV": -3.94, "lower_mark_eV": -4.9, "upper_mark_eV": -1.7}, "Y 4d": {"electrons_per_atom": 1.8, "centre_eV": null, "lower_mark_eV": null, "upper_mark_eV": -1.4}, "S 3p": {"electrons_per_atom": 5.0, "centre_eV": -2.37, "lower_mark_eV": -4.2, "upper_mark_eV": -0.9}}, "shares_within_0.3_eV_of_the_valence_band_top_percent": {"S 3p": 71, "Ag 4d": 22, "Sr 4d": 3, "Y 4d": 2, "the rest": 2}, "shares_within_0.3_eV_of_the_conduction_band_bottom_percent": {"Y 4d": 55, "Sr 4d": 22, "S 3p": 10, "Ag 4d": 1, "the rest": 12}, "shares_of_the_highest_filled_state_percent": {"S 3p": 76, "Ag 4d": 20, "Sr 4d": 2, "Y 4d": 1, "the rest": 1}, "shares_of_the_lowest_empty_state_percent": {"Y 4d": 58, "Sr 4d": 26, "S 3p": 7, "Ag 4d": 2, "the rest": 7}}, "ground_state": {"method": "r²SCAN", "program": "our DFT code", "energy_above_hull_meV_per_atom": 25, "magnetic_order": "none"}, "notes_on_the_results": {"notes": ["Part of Y 4d lies far down, among the s bands, which pull its lower mark down to −11.7 eV, and can pull its centre too, which comes out at −3.63 eV, so neither is given as a value.", "The remaining notes are on the crystal's structure and ground state.", "Another structure of this formula, one from OQMD in space group C2/m, lies 21 meV per atom below the crystal."]}, "run_times": {"this_property": ["Our DFT code, r²SCAN single point with density of states, 2 runs (24 atoms, 54 k-points, 420-point k-mesh for the density of states): 48 to 90 s each on 16 vCPUs.", "Of these, the runs added for the analysis of the shells (methods run: r²SCAN) used 13 vCPU-minutes.", "Of these, the runs added for the analysis of the band edges (methods run: r²SCAN) used 24 vCPU-minutes.", "A calculation may also rest on runs that weren't added for it."]}}